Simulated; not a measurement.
{"formula": "Cu2PdF8", "space_group": "C2/m", "property": "orbital make-up of the electronic states", "method": {"name": "r²SCAN+U+rVV10 (U = 3 eV on Cu), with Löwdin's projections of the states", "program": "our DFT code", "known_error": "In our tests on eleven compounds of Cr to Ni, VASP's U, which acts on other orbitals than our DFT code's, gave the d states 1 to 9 points more of the valence edge, in one made the lowest empty state another band's, and moved the d states' centre up by up to 0.4 eV and the anion's p down by up to 0.6 in the five where those were compared, while another choice of orbitals often changes a share by 10 to 60% of itself."}, "notes": ["Our DFT code projects the states on free atoms' orbitals, made orthogonal by Löwdin's method, and our own script averages over energy, so counts and shares are approximate.", "A shell's centre is the mean energy of the middle 80% of its filled states, over all its element's atoms, and its marks are the means around their 10% and 90% points. Its count includes its share of the bonds, so a formally empty shell has one too.", "What a shell has below the lowest energy that is counted, as in the 2s bands of N, O and F, is left out, so its count can be short.", "Energies are from the valence-band top, and states are counted down to −12 eV. A shell may have gaps between its marks, so its centre is a mean and needn't be a level. Weight in a distant band can pull a mark far out, and the centre too.", "The U lowers the filled states of the shell that it acts on and raises the empty ones, so these figures depend on its size.", "The shares of the highest filled and the lowest empty state are means over any states that are degenerate with them. Those within 0.3 eV can differ, since a flatter band nearby can outweigh that state.", "The rest of the states lies in shells that aren't named, such as most elements' outer s, or in no orbital, as between the atoms. Most metals' empty p shells aren't projected on, so their neighbours' counts and shares take in part of that weight.", "The remaining notes are on the crystal's structure and ground state.", "In our tests on five chlorides and bromides, the gap in r²SCAN with a U was up to 1.5 eV too narrow. We have tested no fluoride, whose gap may be several eV too narrow.", "r²SCAN+U+rVV10 can choose the wrong magnetic order, or give one to a crystal that really has none.", "Where Cu is beyond divalent, the gap and the moments can be false: r²SCAN with a U gave both to LaCuO₃, whose films are paramagnetic metals (Wang et al., arXiv:2504.07369, 2025)."], "caution": "The crystal's structure or ground state is in some doubt; see the notes after the results.", "structure": {"cell": {"a": 7.915, "b": 7.081, "c": 4.833, "beta": 102.77}, "sites": [["Cu", "4i", 0.3234, 0, 0.526], ["Pd", "2a", 0, 0, 0], ["F", "4i", 0.1856, 0, 0.8037], ["F", "4i", 0.4475, 0, 0.2426], ["F", "8j", 0.1306, 0.1744, 0.2703]], "relaxed_in": "r²SCAN+U+rVV10 (U = 3 eV on Cu)", "starting_structure": "a calculated one from the Alexandria database"}, "values": {"filled_shells": {"Cu 3d": {"electrons_per_atom": 9.1, "centre_eV": -2.38, "lower_mark_eV": -4.8, "upper_mark_eV": -0.4}, "Pd 4d": {"electrons_per_atom": 7.5, "centre_eV": -3.36, "lower_mark_eV": -6.2, "upper_mark_eV": -0.3}, "F 2p": {"electrons_per_atom": 5.6, "centre_eV": -2.66, "lower_mark_eV": -5.3, "upper_mark_eV": -0.5}}, "shares_within_0.3_eV_of_the_valence_band_top_percent": {"F 2p": 58, "Cu 3d": 24, "Pd 4d": 15, "the rest": 2}, "shares_within_0.3_eV_of_the_conduction_band_bottom_percent": {"Pd 4d": 47, "F 2p": 38, "Cu 3d": 8, "the rest": 7}, "shares_of_the_highest_filled_state_percent": {"F 2p": 64, "Cu 3d": 19, "Pd 4d": 15, "the rest": 1}, "shares_of_the_lowest_empty_state_percent": {"Pd 4d": 50, "F 2p": 35, "Cu 3d": 7, "the rest": 8}}, "ground_state": {"method": "r²SCAN+U+rVV10", "program": "our DFT code", "energy_above_hull_meV_per_atom": 89, "magnetic_order": "antiferromagnetic"}, "notes_on_the_results": {"notes": ["The remaining notes are on the crystal's structure and ground state.", "Another structure of this formula, one built by analogy with a form of PdAu₂F₈, in space group P2_1/c, lies 53 meV per atom below the crystal.", "The electrons with a U may settle in several states, and this is the lowest that a search found in this cell."]}, "run_times": {"this_property": ["Our DFT code, r²SCAN+U+rVV10 single point with density of states (22 atoms, 75 k-points, 726-point k-mesh for the density of states, spin-polarised): 56 s on 16 vCPUs (AMD EPYC)."]}}